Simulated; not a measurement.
{"formula": "TlLa2IO8", "space_group": "C2/m", "property": "spin–orbit splittings at the band edges", "method": {"name": "r²SCAN with spin–orbit coupling", "program": "dft", "known_error": "In our tests on 11 semiconductors with no atom heavier than tellurium, r²SCAN's split-off energies were typically 5% under the measured ones (in Carrier and Wei, arXiv:cond-mat/0403409), while its gaps are usually too narrow, and its spin splittings have had only one test against measurement (Sakano et al., arXiv:1205.3005)."}, "notes": ["The bands, and so the gap, were made self-consistent with spin–orbit coupling, with no atom moved.", "The crystal has an inversion, which with time reversal keeps every level twofold, so no band's spins are split.", "The remaining notes are on the crystal's structure and ground state.", "The gap in r²SCAN is typically 20 to 30% too narrow, by our tests."], "structure": {"cell": {"a": 6.714, "b": 7.244, "c": 7.511, "beta": 92.47}, "sites": [["Tl", "2a", 0, 0, 0], ["La", "4i", 0.4526, 0, 0.7405], ["I", "2c", 0, 0, 0.5], ["O", "4i", 0.2726, 0, 0.4603], ["O", "4i", 0.2952, 0, 0.0212], ["O", "8j", 0.0457, 0.1757, 0.6847]], "relaxed_in": "r²SCAN", "starting_structure": "a calculated one from the Alexandria database"}, "values": {"r²SCAN_gap_without_the_coupling_eV": 2.02, "r²SCAN_gap_with_the_coupling_eV": 2.04, "valence_top_at": "Γ", "conduction_bottom_at": "Γ", "valence_spin_splitting_meV": 0, "valence_spin_splitting_coefficient_α_eV_Å": 0, "conduction_spin_splitting_meV": 0, "conduction_spin_splitting_coefficient_α_eV_Å": 0}, "ground_state": {"method": "r²SCAN", "program": "dft", "energy_above_hull_meV_per_atom": 69, "magnetic_order": "none"}, "notes_on_the_results": {"notes": ["Without the coupling, neither edge is a threefold level that lies clear of the other bands, so no split-off energy is given."]}, "run_times": {"this_property": ["r²SCAN+SOC single point with band energies (12 atoms, 75 k-points, with a search for the band edges over many further k-points): 10 s on 16 vCPUs (AMD EPYC)."]}}